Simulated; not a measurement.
{"material": "amorphous Sb₁₆As₁₄Se₇₀", "family": "infrared chalcogenide glasses", "design": {"base": "Se", "second": "Sb", "second_percent": 16, "third": "As", "third_percent": 14, "fourth": null, "fourth_percent": 0}, "nominal_atomic_percent": {"As": 14.0, "Sb": 16.0, "Se": 70.0}, "method": "One cell of this glass. A learned potential (a NEP) made a melt of about 100 atoms at 1400 K. The DFT code then cooled it on r²SCAN+rVV10's own forces, from 1200 to 300 K at 14 K/ps under 0.3 GPa, at Γ, with large-core PAW datasets, a cutoff of 300 eV, a smearing of 0.15 eV, steps of 10 fs and a loose convergence of the electrons. It then relaxed the atoms and the volume at 0 K, with its usual datasets. One cell's values scatter about the glass's. The load was chosen to bring six trial glasses near their measured densities when a learned potential cooled them. So fast a quench leaves more disorder than a real glass has, and the composition may really crystallise or unmix. The DFT code calculated the cells in r²SCAN+rVV10 at Γ, without spin. A cell counts as relaxed if no force is over 0.15 eV/Å. A learned potential proposes how the ions follow a strain or a field, and directions in which it slides are pinned. That can leave one cell's modulus a fifth too high. The moduli are Voigt's averages, an upper bound. Neighbours are counted within 0.4 Å of the sum of their covalent radii but not across four-membered rings, and their means are over the atoms. The mean bond length averages each kind of bond's median. The formation energy is from the elements' crystals, in the same build and at the same cutoff but on their own k-meshes, with no correction. The electrons' responses are plain r²SCAN's. ε∞ and the Born charges are by perturbation theory, on a shifted 2×2×2 mesh. The spectrum is the DFT code's, of independent electrons on a 2×2×2 mesh, with the empty bands raised by HSE06's shift. Tauc's line is fitted where α is 100,000 to 400,000 per cm. The index is at 1550 nm, from that spectrum alone. The index leaves out the defects' absorption, below the Tauc gap or under 0.25 eV in r²SCAN. From that cut up to the foot of the range of Tauc's fit, or to 0.2 eV above the cut if that is higher, ε₂ is capped by a curve of Tauc's form, (1 − cut/E)², which is scaled to meet the spectrum there, so that ε₂ falls to zero with no step. That shape is a choice. The cut, and the share of ε₂ that the cap keeps, are the whole glass's. A nearly gapless cell's index can be a fifth from the others'. In plain r²SCAN this cell's gap is 1.04 eV at Γ, but 0.96 eV on the spectrum's mesh, so a gap at Γ overstates its band gap.", "check_against_measurements": "None of these values has been checked against measurements.", "atoms_in_the_cell": {"As": 14, "Sb": 16, "Se": 70}, "density_g_per_cm3": 4.573, "youngs_modulus_gpa": null, "mean_coordination": 2.3, "mean_bond_length_angstrom": 2.487, "formation_energy_ev_per_atom": -0.063, "static_dielectric_constant": 11.249, "refractive_index": 2.8, "tauc_gap_ev": 1.663, "bulk_modulus_gpa": null, "shear_modulus_gpa": null, "electronic_dielectric_constant": 7.955, "hse06_gap_between_levels_at_gamma_ev": 1.49, "failures": [], "structure_relaxed_by_dft": {"cubic_cell_side_angstrom": 14.574, "positions_angstrom": {"As": [[9.112, 7.623, 8.115], [4.016, 0.982, 5.865], [13.389, 12.584, 5.762], [13.133, 3.663, 8.701], [3.957, 10.06, 9.129], [4.071, 4.296, 4.022], [12.326, 1.945, 13.325], [10.297, 10.521, 5.912], [9.787, 8.692, 3.053], [2.217, 12.311, 7.071], [10.231, 7.43, 5.19], [10.774, 11.748, 12.312], [4.669, 13.537, 0.248], [12.218, 2.956, 1.016]], "Sb": [[6.703, 10.372, 13.721], [13.778, 8.745, 1.685], [9.89, 0.344, 10.99], [7.147, 5.568, 5.772], [5.612, 7.033, 10.033], [3.059, 8.473, 14.449], [4.258, 1.911, 12.088], [4.442, 4.327, 0.674], [8.292, 13.367, 1.302], [14.511, 13.892, 13.907], [11.32, 5.997, 10.909], [13.862, 5.664, 6.059], [1.702, 12.33, 1.926], [12.671, 10.517, 9.554], [7.902, 3.905, 11.197], [2.59, 7.126, 5.627]], "Se": [[1.875, 3.895, 0.59], [0.297, 9.579, 10.742], [0.896, 3.607, 7.935], [8.878, 12.543, 10.995], [10.073, 2.248, 2.003], [11.405, 4.122, 13.705], [2.637, 13.692, 5.123], [4.753, 10.274, 0.854], [13.67, 4.887, 10.681], [7.891, 5.06, 0.997], [11.493, 7.346, 8.63], [1.761, 9.022, 2.062], [6.259, 0.214, 5.395], [1.39, 13.201, 10.831], [8.717, 10.872, 0.712], [14.405, 2.392, 4.503], [0.799, 1.726, 6.543], [6.452, 4.01, 3.865], [12.528, 12.991, 0.858], [14.009, 8.17, 12.405], [4.759, 4.432, 12.648], [0.961, 5.801, 4.079], [8.957, 10.013, 7.844], [10.514, 0.35, 13.529], [10.925, 1.101, 7.965], [1.505, 10.647, 5.365], [3.907, 4.902, 6.347], [9.527, 5.218, 4.703], [4.452, 9.036, 11.276], [7.514, 7.956, 2.668], [6.671, 8.003, 4.832], [13.856, 10.209, 5.877], [8.476, 2.795, 0.411], [4.692, 6.852, 1.033], [0.07, 12.96, 7.866], [0.805, 7.3, 7.475], [10.832, 6.955, 1.652], [1.128, 5.808, 13.964], [8.165, 6.478, 13.757], [4.773, 13.567, 9.632], [3.618, 12.918, 11.614], [13.726, 11.848, 2.536], [12.572, 12.743, 11.009], [1.431, 11.775, 13.986], [5.204, 1.299, 14.418], [10.094, 3.982, 9.788], [7.688, 2.865, 7.592], [13.765, 6.301, 0.593], [12.512, 7.252, 4.487], [13.067, 9.718, 13.954], [5.888, 13.341, 2.32], [11.037, 2.447, 6.064], [1.643, 2.061, 12.329], [5.8, 11.583, 8.85], [7.022, 0.59, 7.576], [10.902, 9.602, 11.196], [9.512, 13.241, 3.621], [7.513, 1.349, 11.12], [12.342, 1.248, 4.491], [6.278, 4.04, 9.072], [3.407, 1.992, 3.771], [8.391, 11.541, 4.822], [5.011, 8.304, 7.821], [8.089, 7.851, 10.364], [1.442, 0.931, 10.263], [10.296, 7.71, 14.115], [12.944, 1.333, 9.229], [6.388, 12.931, 13.216], [1.206, 0.268, 1.374], [11.225, 12.555, 6.846]]}}, "notes_on_the_results": {"why_null": "Values of youngs_modulus_gpa, bulk_modulus_gpa and shear_modulus_gpa that aren't known to be sound are left out."}, "run_times": ["melt and quench on a learned NEP in LAMMPS, and an anneal on PET-MAD-S 1.6, of which only 4 hot melts are used here, 6 runs (100 atoms): 1,200 to 1,239 s each on 4 vCPUs (AMD EPYC).", "r²SCAN+rVV10 dynamics in the DFT code, for one of a quench's four stages, 16 runs (100 atoms): 195 to 282 s each on one H100.", "r²SCAN+rVV10 relaxation, 4 runs (100 atoms): 128 to 791 s each on 8 vCPUs (AMD EPYC, Intel Xeon).", "r²SCAN optical spectrum and HSE06 levels in the DFT code, 4 runs (100 atoms): 142 to 424 s each on 16 vCPUs (AMD EPYC, Intel Xeon).", "r²SCAN+rVV10 elastic constants in the DFT code, with the ions' moves proposed by the learned potential PET-MAD-S 1.6, 4 runs (100 atoms): 172 to 596 s each on 16 vCPUs (AMD EPYC, Intel Xeon).", "r²SCAN response to a field in the DFT code, 4 runs (100 atoms): 21 to 24 s each on one H100.", "r²SCAN+rVV10 force constants in the DFT code, along moves proposed by the learned potential PET-MAD-S 1.6, 4 runs (100 atoms): 136 to 163 s each on 16 vCPUs (AMD EPYC)."]}